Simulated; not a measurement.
{"formula": "Ag2TeS3", "space_group": "C2/c", "property": "Bader charges", "method": {"name": "r²SCAN, with Bader's analysis of the density", "program": "our DFT code", "known_error": "In our tests on over 100 crystals, our DFT code's and VASP's mean charges of an element differed by 0.01 e in the median, and by about 0.3 e at most, in perchlorates, where our DFT code's match a calculation with all the electrons."}, "notes": ["A Bader charge is not an oxidation state: in a salt it's usually smaller, and in an alloy it also counts how the atoms share the space.", "Our own script averages the atoms' charges, and gives any maximum of the density on a bond between two like atoms of a non-metal or metalloid to those atoms.", "Electrons between the atoms, as in an electride, count as an atom's unless the density has a maximum there.", "The values leave out spin–orbit coupling.", "The remaining notes are on the crystal's structure and ground state.", "r²SCAN puts Cu's and Ag's filled d levels too high, so such a compound's gap is typically 0.6 to 1.1 eV too narrow, and can close."], "caution": "The crystal's structure or ground state is in some doubt; see the notes after the results.", "values": {"mean_charges_e": {"Ag": 0.51, "Te": 1.13, "S": -0.71}, "mean_basin_volumes_Å3": {"Ag": 18.3, "Te": 20.8, "S": 22.0}}, "structure": {"cell": {"a": 12.285, "b": 5.506, "c": 7.682, "beta": 108.22}, "sites": [["Ag", "8f", 0.1673, 0.0003, 0.0836], ["Te", "4e", 0, 0.4984, 0.25], ["S", "4e", 0, 0.0595, 0.25], ["S", "8f", 0.1635, 0.4997, 0.5819]], "relaxed_in": "r²SCAN", "starting_structure": "a calculated one from the Alexandria database"}, "ground_state": {"method": "r²SCAN", "program": "our DFT code", "energy_above_hull_meV_per_atom": 60, "magnetic_order": "none"}, "notes_on_the_results": {"notes": ["The remaining notes are on the crystal's structure and ground state.", "The crystal lies 60 meV per atom above another structure of this formula, a measured one (COD 1509712) in space group Cc."]}, "run_times": {"this_property": ["Our DFT code, r²SCAN single point with Bader charges (12 atoms, 200 k-points): 9 s on 16 vCPUs (AMD EPYC)."]}}